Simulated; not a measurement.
{"material": "amorphous Zr₅₄Hf₄₆ oxynitride with 42% N", "family": "amorphous high-κ oxides", "design": {"base": "Hf", "second": "Zr", "second_percent": 54, "third": null, "third_percent": 0, "fourth": null, "fourth_percent": 0, "nitrogen": 42}, "nominal_atomic_percent": {"Hf": 17.34, "N": 26.17, "O": 36.14, "Zr": 20.36}, "method": "One cell of this glass, which learned potentials quenched from the melt and DFT then relaxed. One cell's values scatter about the glass's. Springs kept the hot anions from pairing. So fast a quench leaves more disorder than a real glass has, and the composition may really crystallise or unmix. VASP then calculated the cells in r²SCAN+rVV10 at one k-point, without spin. A cell counts as relaxed if no force is over 0.15 eV/Å. A learned potential proposes how the ions follow a strain or a field, and directions in which it slides are pinned. That can leave one cell's modulus a fifth too high. The moduli are Voigt's averages, an upper bound. Neighbours are counted within 1.32 times the cation's usual distance to its three nearest anions, and their means are over the cations. The mean bond length averages each kind of bond's median. The formation energy is from the elements' crystals and molecules, whose runs had their own cutoff and k-meshes, with no correction. The electrons' responses are plain r²SCAN's. The spectrum is of independent electrons on a finer mesh, with the empty bands raised by HSE06's shift. Tauc's line is fitted where α is 30,000 to 200,000 per cm, and no gap is given where it ends well below the cells' lowest transitions. The index is at 633 nm, from ε∞ in a finite field, with that spectrum's dispersion.", "check_against_measurements": {"summary": "Against measurements on dense films and bulk glasses of oxides and oxynitrides, this method's mean error, and its root-mean-square error in a change, were: density 1% low and 5% (45 cases); Young's modulus 18% low and 21% (29 cases); index 1% high and 3% (34 cases); dielectric constant κ 3% low and 37% (76 cases); Tauc gap 13% low and 23% (31 cases, and 1 with no value). Over amorphous materials of all sorts, they were 1% high and 2% for 50 bond lengths, and 1% high and 13% for 53 coordination numbers. No formation energy or thermal conductivity was compared.", "properties": {"density": {"bar": "met", "least_change_taken_as_resolved": "12%"}, "Young's modulus": {"bar": "missed, with an error in a change of 21% (23% among films), against a bar of 11% and 64% for predicting no change", "least_change_taken_as_resolved": "26%"}, "refractive index": {"bar": "missed, with an error in a change of 4.1% among films, against a bar of 3.5% and 19% for predicting no change", "least_change_taken_as_resolved": "7%"}, "dielectric constant κ": {"bar": "missed, with an error in a change of 37% (45% among films), against a bar of 15% and 90% for predicting no change", "least_change_taken_as_resolved": "57%"}, "Tauc gap": {"bar": "missed, with an error in a change of 23%, against a bar of 9% and 39% for predicting no change", "least_change_taken_as_resolved": "26%"}, "mean bond length": {"bar": "missed, with an error in a change of 2.7% among films, against a bar of 2% and 22% for predicting no change", "least_change_taken_as_resolved": "4%"}, "mean coordination number": {"bar": "missed, with an error in a change of 13% (15% among films), against a bar of 10% and 69% for predicting no change", "least_change_taken_as_resolved": "17%"}}}, "known_limit": "In the comparison with measurements, five of nine films with much La or Zr had a calculated κ of 1.6 to 1.8 times the measured one, though two of LaLuO₃ had a third too little. So a rise in κ that comes from adding either may not be real.", "atoms_in_the_cell": {"Hf": 17, "N": 26, "O": 35, "Zr": 20}, "density_g_per_cm3": 7.434, "youngs_modulus_gpa": 148.111, "mean_coordination": 5.811, "mean_bond_length_angstrom": 2.14, "formation_energy_ev_per_atom": -2.798, "bulk_modulus_gpa": 150.237, "shear_modulus_gpa": 55.444, "failures": [], "structure_from_the_learned_potential": {"cubic_cell_side_angstrom": 10.899, "positions_angstrom": {"Hf": [[6.621, 6.235, 4.265], [3.727, 8.771, 2.448], [0.662, 0.34, 7.376], [5.726, 0.718, 1.361], [6.697, 3.442, 2.556], [1.514, 8.961, 4.73], [9.976, 6.384, 9.004], [5.801, 2.91, 9.363], [4.416, 5.57, 0.52], [1.491, 7.685, 7.535], [8.93, 2.971, 9.207], [3.397, 1.848, 7.18], [1.439, 5.797, 4.148], [1.935, 8.127, 10.546], [9.369, 4.466, 3.775], [0.605, 4.791, 1.174], [9.987, 7.715, 2.269]], "N": [[9.291, 4.54, 7.912], [0.869, 5.764, 8.111], [0.284, 3.978, 5.015], [2.375, 0.842, 8.76], [4.459, 4.387, 9.842], [2.514, 10.165, 3.402], [2.821, 8.829, 8.687], [7.3, 1.925, 1.27], [10.603, 9.073, 3.731], [2.651, 3.703, 7.456], [10.697, 5.941, 2.89], [7.395, 3.934, 10.21], [0.161, 8.14, 9.217], [4.48, 2.36, 5.459], [0.41, 8.666, 0.997], [9.973, 5.693, 0.065], [8.169, 2.645, 3.965], [2.099, 0.806, 5.896], [2.5, 6.23, 0.107], [7.771, 5.189, 2.451], [6.126, 4.008, 7.398], [5.704, 4.414, 4.32], [5.85, 6.76, 6.225], [7.818, 6.762, 9.272], [5.591, 9.358, 8.603], [3.375, 9.379, 0.527]], "O": [[5.494, 7.593, 3.059], [8.185, 5.316, 5.301], [10.311, 1.126, 5.946], [1.484, 0.95, 0.938], [7.105, 1.057, 5.993], [2.374, 7.51, 3.411], [7.607, 1.589, 8.69], [9.758, 10.761, 1.044], [0.576, 7.084, 5.521], [3.51, 6.399, 7.79], [9.146, 7.149, 7.062], [5.159, 10.178, 2.928], [6.417, 9.786, 0.691], [10.386, 3.416, 2.201], [7.837, 10.604, 3.205], [9.974, 2.305, 10.76], [2.198, 4.633, 2.566], [0.024, 2.351, 8.206], [3.162, 5.051, 4.947], [4.855, 4.17, 1.831], [5.12, 1.853, 2.989], [4.861, 1.325, 10.619], [8.143, 9.75, 9.21], [8.204, 7.769, 3.861], [8.395, 9.87, 6.179], [5.952, 6.827, 0.338], [10.772, 0.057, 9.29], [8.354, 8.098, 1.039], [0.399, 9.354, 6.58], [4.811, 10.084, 5.868], [2.853, 8.192, 6.009], [10.487, 0.944, 3.323], [5.134, 1.178, 8.092], [2.542, 2.02, 3.528], [1.451, 3.701, 10.492]], "Zr": [[2.548, 4.917, 9.154], [8.674, 0.645, 4.767], [6.449, 2.941, 5.636], [3.805, 3.615, 3.556], [4.579, 8.375, 6.991], [0.305, 4.063, 7.113], [4.024, 0.508, 4.407], [1.051, 1.729, 10.119], [9.888, 9.523, 10.285], [6.999, 8.957, 2.503], [7.537, 5.725, 7.401], [3.855, 10.428, 9.547], [0.741, 10.409, 2.085], [9.259, 1.705, 1.69], [6.771, 8.397, 10.017], [4.365, 5.032, 6.568], [7.892, 5.652, 0.296], [0.85, 1.983, 4.554], [9.47, 8.306, 5.537], [6.949, 10.807, 7.733]]}}, "structure_relaxed_by_dft": {"cubic_cell_side_angstrom": 10.891, "positions_angstrom": {"Hf": [[6.617, 6.235, 4.268], [3.743, 8.789, 2.472], [0.628, 0.351, 7.369], [5.722, 0.72, 1.375], [6.698, 3.424, 2.576], [1.525, 9.025, 4.756], [9.969, 6.373, 9.006], [5.771, 2.915, 9.383], [4.363, 5.58, 0.574], [1.485, 7.685, 7.534], [8.918, 2.909, 9.154], [3.398, 1.806, 7.189], [1.464, 5.841, 4.131], [1.905, 8.109, 10.567], [9.392, 4.47, 3.771], [0.613, 4.817, 1.154], [9.948, 7.705, 2.265]], "N": [[9.28, 4.508, 7.889], [0.872, 5.759, 8.089], [0.302, 3.991, 4.985], [2.363, 0.803, 8.757], [4.453, 4.397, 9.882], [2.537, 10.196, 3.411], [2.822, 8.785, 8.722], [7.284, 1.931, 1.26], [10.603, 9.065, 3.723], [2.659, 3.665, 7.471], [10.704, 5.944, 2.885], [7.408, 3.895, 10.186], [0.161, 8.133, 9.202], [4.51, 2.371, 5.495], [0.361, 8.66, 0.989], [9.939, 5.721, 0.091], [8.196, 2.639, 3.96], [2.091, 0.785, 5.889], [2.439, 6.202, 0.104], [7.766, 5.184, 2.452], [6.121, 4.008, 7.418], [5.7, 4.399, 4.343], [5.858, 6.719, 6.231], [7.822, 6.744, 9.268], [5.559, 9.322, 8.621], [3.32, 9.376, 0.569]], "O": [[5.495, 7.572, 3.068], [8.178, 5.284, 5.301], [10.303, 1.165, 5.923], [1.501, 0.97, 0.951], [7.046, 1.034, 5.877], [2.404, 7.543, 3.423], [7.612, 1.572, 8.543], [9.768, 10.764, 1.017], [0.612, 7.105, 5.517], [3.515, 6.371, 7.742], [9.147, 7.132, 7.062], [5.186, 10.173, 2.982], [6.327, 9.756, 0.699], [10.403, 3.408, 2.197], [7.873, 10.617, 3.124], [9.956, 2.299, 10.736], [2.243, 4.688, 2.521], [0.029, 2.343, 8.192], [3.134, 5.023, 4.948], [4.88, 4.171, 1.842], [5.118, 1.855, 2.989], [4.844, 1.353, 10.639], [8.101, 9.748, 9.192], [8.198, 7.76, 3.85], [8.387, 9.868, 6.15], [5.91, 6.806, 0.312], [10.756, 0.061, 9.281], [8.319, 8.142, 1.022], [0.356, 9.355, 6.576], [4.92, 10.108, 5.977], [2.856, 8.287, 6.041], [10.496, 0.928, 3.303], [5.124, 1.156, 8.128], [2.568, 2.029, 3.541], [1.419, 3.706, 10.464]], "Zr": [[2.553, 4.897, 9.135], [8.686, 0.62, 4.74], [6.531, 2.964, 5.659], [3.796, 3.626, 3.537], [4.583, 8.319, 7.026], [0.283, 4.07, 7.087], [4.079, 0.537, 4.431], [1.048, 1.726, 10.117], [9.847, 9.518, 10.255], [6.994, 8.959, 2.508], [7.524, 5.72, 7.407], [3.843, 10.399, 9.565], [0.762, 10.388, 2.063], [9.257, 1.698, 1.679], [6.76, 8.393, 10.017], [4.375, 4.965, 6.536], [7.854, 5.614, 0.283], [0.849, 1.985, 4.52], [9.49, 8.293, 5.545], [6.855, 10.78, 7.633]]}}, "run_times": ["melt and quench on the learned potential PET-MAD-S 1.6 (with VASP's single points, to correct its pressure), 6 runs (98 to 101 atoms): 4,349 to 7,399 s each on 4 vCPUs (AMD EPYC, Intel Xeon).", "r²SCAN+rVV10 relaxation in VASP, 6 runs (98 to 101 atoms): 391 to 1,294 s each on 16 vCPUs (AMD EPYC, Intel Xeon).", "r²SCAN response to a field in VASP, 4 runs (98 to 101 atoms): 1,482 to 2,992 s each on 16 vCPUs (AMD EPYC, Intel Xeon).", "r²SCAN+rVV10 force constants in VASP, 4 runs (98 to 101 atoms): 663 to 1,148 s each on 16 vCPUs (AMD EPYC, Intel Xeon).", "r²SCAN+rVV10 elastic constants in VASP, 6 runs (98 to 101 atoms): 786 to 1,350 s each on 16 vCPUs (AMD EPYC, Intel Xeon).", "HSE06 levels in VASP, 4 runs (98 to 101 atoms): 282 to 394 s each on 16 vCPUs (AMD EPYC).", "r²SCAN optical spectrum in VASP, 4 runs (98 to 101 atoms): 513 to 799 s each on 16 vCPUs (AMD EPYC, Intel Xeon)."]}